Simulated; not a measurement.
{"formula": "Ag4TeSe2", "space_group": "P1", "property": "band gap", "method": {"name": "HSE06, without phonons or spin–orbit coupling, but for the values that name the coupling", "program": "dft", "known_error": "In our tests on 80 compounds of Cu or Ag, HSE06 missed the measured gap by 0.35 eV on average, and was usually too narrow."}, "notes": ["HSE06's band edges were sought on its k-mesh, at points where the ground state's bands lie at or near their edges, and where its own levels pointed to a narrower gap. So a place that symmetry doesn't fix is usually taken from those bands, and is only rough.", "The change that spin–orbit coupling makes to the gap is from HSE06 made self-consistent with it.", "Coordinates of k are in the reciprocal axes of the conventional cell."], "caution": "The crystal's structure or ground state is in some doubt; see the notes after the results.", "structure": {"cell": {"a": 6.46, "b": 6.595, "c": 8.946, "alpha": 114.91, "beta": 102.19, "gamma": 96.98}, "sites": [["Ag", "1a", 0, 0, 0], ["Ag", "1a", -0.0071, 0.1, 0.4292], ["Ag", "1a", -0.0212, 0.4931, 0.95], ["Ag", "1a", 0.07, 0.7106, 0.5234], ["Ag", "1a", 0.4442, 0.1371, 0.015], ["Ag", "1a", 0.5738, 0.6783, 0.8813], ["Ag", "1a", 0.2891, 0.5231, 0.2554], ["Ag", "1a", 0.6822, 0.3515, 0.5845], ["Te", "1a", 0.4405, 0.0752, 0.693], ["Te", "1a", 0.6134, 0.7846, 0.2157], ["Se", "1a", 0.138, 0.4796, 0.7135], ["Se", "1a", 0.3194, 0.1352, 0.2755], ["Se", "1a", 0.7409, 0.8278, 0.6916], ["Se", "1a", 0.8514, 0.4545, 0.1899]], "relaxed_in": "r²SCAN", "starting_structure": "a calculated one from the Alexandria database"}, "values": {"band_gap_eV": 0.86, "gap_type": "indirect", "valence_top_at": "near k = (0.53, 0.01, −0.25)", "conduction_bottom_at": "near k = (0.24, −0.25, 0.03)", "least_direct_gap_eV": 1.03, "least_direct_gap_at": "near k = (0.28, −0.27, 0.06)", "band_gap_with_spin_orbit_eV": 0.84, "least_direct_gap_with_spin_orbit_eV": 0.97}, "ground_state": {"method": "r²SCAN", "program": "dft", "energy_above_hull_meV_per_atom": 38, "band_gap_eV": 0.49, "band_gap_with_spin_orbit_eV": 0.47, "magnetic_order": "none"}, "notes_on_the_results": {"notes": ["The remaining notes are on the crystal's structure and ground state.", "The crystal's relaxation moved far from the starting structure."]}, "run_times": {"this_property": ["HSE06 single point with band energies (14 atoms, 48 k-points, bands at 8 k-points): 71 s on 32 vCPUs (AMD EPYC).", "HSE06 single point (14 atoms, 48 k-points): 3.7 min on 32 vCPUs (AMD EPYC).", "HSE06 single point with band energies (14 atoms, 12 k-points, bands at 3 k-points): 34 s on 16 vCPUs (AMD EPYC).", "HSE06+SOC single point with band energies (14 atoms, 12 k-points, bands at 3 k-points): 2.8 min on 32 vCPUs (AMD EPYC).", "Together these used 4.2 vCPU-hours."]}}